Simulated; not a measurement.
{"formula": "C16H10AgF6N4O2Sb", "space_group": "P-1", "property": "band gap", "method": {"name": "HSE06, without phonons or spin–orbit coupling, but for the values that name the coupling", "program": "dft", "known_error": "In our tests on 80 compounds of Cu or Ag, HSE06 missed the measured gap by 0.35 eV on average, and was usually too narrow."}, "notes": ["The change that spin–orbit coupling makes to the gap is from HSE06 made self-consistent with it.", "Coordinates of k are in the reciprocal axes of the conventional cell."], "caution": "The crystal's structure or ground state is in some doubt; see the notes after the results.", "values": {"band_gap_eV": 3.94, "gap_type": "direct", "valence_top_at": "zone-boundary point k = (0, 0, 0.5)", "conduction_bottom_at": "zone-boundary point k = (0, 0, 0.5)", "least_direct_gap_eV": 3.94, "band_gap_with_spin_orbit_eV": 3.92, "least_direct_gap_with_spin_orbit_eV": 3.92}, "structure": {"cell": {"a": 8.068, "b": 10.162, "c": 13.116, "alpha": 98.14, "beta": 107.78, "gamma": 108.43}, "sites": [["Ag", "2i", 0.1186, 0.1883, 0.0079], ["Sb", "2i", 0.5112, 0.9128, 0.7264], ["C", "2i", 0.0276, 0.158, 0.6215], ["C", "2i", 0.0319, 0.197, 0.2377], ["C", "2i", 0.0717, 0.4323, 0.205], ["C", "2i", 0.0756, 0.0246, 0.7656], ["C", "2i", 0.077, 0.2858, 0.5904], ["C", "2i", 0.119, 0.6609, 0.1625], ["C", "2i", 0.1119, 0.3516, 0.2797], ["C", "2i", 0.1282, 0.1528, 0.7274], ["C", "2i", 0.1583, 0.5819, 0.2414], ["C", "2i", 0.227, 0.4077, 0.663], ["C", "2i", 0.2325, 0.4202, 0.39], ["C", "2i", 0.28, 0.6516, 0.3517], ["C", "2i", 0.2814, 0.2736, 0.8014], ["C", "2i", 0.3144, 0.5693, 0.4255], ["C", "2i", 0.3298, 0.4002, 0.7682], ["C", "2i", 0.49, 0.5217, 0.8413], ["O", "2i", 0.0048, 0.109, 0.3047], ["O", "2i", 0.3814, 0.7511, 0.9921], ["N", "2i", 0.0237, 0.8756, 0.8647], ["N", "2i", 0.0854, 0.7203, 0.0949], ["N", "2i", 0.094, 0.0188, 0.8668], ["N", "2i", 0.3774, 0.3804, 0.1005], ["H", "2i", 0.0268, 0.6198, 0.8797], ["H", "2i", -0.0057, 0.2894, 0.5093], ["H", "2i", 0.0925, 0.9356, 0.435], ["H", "2i", 0.2642, 0.3561, 0.4469], ["H", "2i", 0.2666, 0.5083, 0.6403], ["H", "2i", 0.3434, 0.7679, 0.3785], ["H", "2i", 0.3385, 0.8114, 1.0325], ["H", "2i", 0.3663, 0.2678, 0.8815], ["H", "2i", 0.4063, 0.6224, 0.5113], ["H", "2i", 0.3874, 0.7883, -0.071], ["F", "2i", 0.3215, 0.8083, 0.7748], ["F", "2i", 0.2988, 0.9872, 0.322], ["F", "2i", 0.3287, 0.8584, 0.5811], ["F", "2i", 0.3125, 0.0364, 0.1263], ["F", "2i", 0.4637, 0.0809, 0.7593], ["F", "2i", 0.4408, 0.256, 0.3082]], "relaxed_in": "r²SCAN+rVV10", "starting_structure": "a measured one from the Crystallography Open Database"}, "ground_state": {"method": "r²SCAN+rVV10", "program": "dft", "energy_above_hull_meV_per_atom": 275, "band_gap_eV": 2.91, "band_gap_with_spin_orbit_eV": 2.86, "magnetic_order": "none"}, "notes_on_the_results": {"notes": ["The remaining notes are on the crystal's structure and ground state.", "The crystal's relaxation moved far from the starting structure.", "Its volume ends 6% smaller than in the measured structure from which it began. The calculation leaves out thermal and zero-point expansion."]}, "run_times": {"this_property": ["HSE06 single point with band energies, 2 runs (80 atoms, 6 k-points): 41 s (bands at 3 k-points) and 48 s (bands at 6 k-points) on 32 vCPUs (AMD EPYC).", "HSE06+SOC single point with band energies (80 atoms, 6 k-points, bands at 3 k-points): 6.0 min on 32 vCPUs (AMD EPYC).", "Together these used 4.0 vCPU-hours."]}}